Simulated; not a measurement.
{"formula": "TlNb3VCl11", "space_group": "Pnma", "property": "relaxed structure and formation energy", "method": {"name": "r²SCAN+U (U = 1 eV on V)", "program": "our DFT code", "known_error": "On oxides and halides with a U in our tests, it missed measured formation enthalpies by 0.03 eV per atom and volumes by 1% on average. Its competing phases and elements may have used any of our builds. Put on one zero, their energies agreed within 0.13 meV per atom in nine of ten, but about one magnetic run in fifty ended in another state."}, "notes": ["The values with spin–orbit coupling rest on a further run, with no atom moved and the spins started along c. All the others leave it out. In our tests on six compounds, our DFT code and VASP differed by 0.01 eV per atom on average in the coupling's effect on the formation energy.", "The hull is built from a list of measured and predicted phases of these elements, in the same method. Most of those were relaxed by a learned potential and then loosely by DFT, which in a few left the potential's cell as it was.", "The energies of the metals with a U, and of O₂, F₂ and Cl₂, each have a shift that is fitted to measured formation enthalpies.", "A label such as Nb1 counts that element's sites, in the structure's order.", "The formation energy is relative to hcp Tl, bcc Nb, V's fitted energy and Cl₂'s fitted energy.", "Our list of phases has no other structure of this formula, so none was compared.", "In our tests on five chlorides and bromides, the gap in r²SCAN with a U was up to 1.5 eV too narrow.", "r²SCAN+U can choose the wrong magnetic order, or give one to a crystal that really has none."], "values": {"formation_energy_eV_per_atom": -1.538, "energy_above_hull_meV_per_atom": 0, "band_gap_eV": 0.61, "density_g_per_cm3": 3.97, "volume_Å3_per_atom": 24.15, "magnetic_order": "antiferromagnetic", "kind_of_order_is_decided_in_this_method": true, "net_moment_μB_per_formula_unit": 0.0, "formation_energy_with_spin_orbit_eV_per_atom": -1.526, "band_gap_with_spin_orbit_eV": 0.6, "dimensions_of_bonding": 2, "is_polar": false, "nearest_neighbours_Å": {"Nb–Cl": 2.44, "V–Cl": 2.46, "Tl–Cl": 3.24}, "neighbours": {"Tl": "9 Cl at 3.24 to 3.80 Å [3 more Cl at 4.16 to 4.21 Å]", "Nb1 and Nb2": "6 Cl at 2.44 to 2.66 Å and 2 Nb at 2.80 to 2.81 Å [NbCl₆ octahedron, angles 79 to 109°]", "V": "6 Cl at 2.46 to 2.50 Å [VCl₆ octahedron, angles 83 to 96°]", "Cl1": "3 Nb (2 at 2.44 and 1 at 2.45 Å)", "Cl2": "1 V at 2.50 Å and 2 Nb at 2.66 Å", "Cl3": "2 Nb at 2.56 Å (104° apart) and 1 Tl at 3.80 Å", "Cl4": "2 Nb at 2.44 Å (70° apart)", "Cl5": "1 V at 2.46 Å, 1 Nb at 2.62 Å (V–Cl–Nb 80°) and 2 Tl at 3.44 Å", "Cl6": "2 Nb at 2.44 and 2.45 Å (70° apart) and 1 Tl at 3.66 Å", "Cl7 and Cl8": "1 V at 2.48 to 2.49 Å, 1 Nb at 2.53 Å (V–Cl–Nb 82 to 98°) and 1 Tl at 3.24 to 3.32 Å"}, "shortest_distances_of_other_pairs_Å": {"Nb–V": 3.28}, "lowest_mixture_of_other_formulas": [{"formula": "Nb3Cl8", "space_group": "P-3m1", "share_of_atoms": 0.688, "formation_energy_eV_per_atom": -1.57, "structure_is_from": "the Materials Project"}, {"formula": "TlVCl3", "space_group": "P6_3/mmc", "share_of_atoms": 0.312, "formation_energy_eV_per_atom": -1.458, "structure_is_from": "the Materials Project"}], "energy_above_that_mixture_meV_per_atom": -4}, "measured": ["Measured at 228 K: a = 12.698 Å, b = 6.798 Å and c = 17.145 Å (Duraisamy and Lachgar, Inorganic Chemistry, 2003; COD 4312574). The relaxed volume is 4.4% larger. In the measured cell, the relaxed fractional coordinates put the farthest atom 0.36 Å from its measured place.", "Measured: volume 23.12 Å³/atom (293 K, diffraction)."], "structure": {"cell": {"a": 13.106, "b": 6.837, "c": 17.249}, "sites": [["Tl", "4c", 0.0432, 0.25, 0.2311], ["Nb", "4c", 0.311, 0.25, 0.8512], ["Nb", "8d", 0.2471, 0.5446, 0.4843], ["V", "4c", 0.3192, 0.25, 0.6608], ["Cl", "4c", 0.1392, 0.25, 0.9072], ["Cl", "4c", 0.173, 0.25, 0.5681], ["Cl", "4c", 0.3245, 0.25, 0.4136], ["Cl", "4c", 0.3429, 0.25, 0.0778], ["Cl", "4c", 0.4632, 0.25, 0.7527], ["Cl", "8d", 0.0855, 0.5023, 0.4154], ["Cl", "8d", 0.105, 0.0053, 0.0769], ["Cl", "8d", 0.2438, 0.0079, 0.7523]], "relaxed_in": "r²SCAN+U (U = 1 eV on V)", "before_relaxation": {"source": "a measured one from the Crystallography Open Database", "space_group": "Pnma", "cell": {"a": 12.698, "b": 6.798, "c": 17.145}, "sites": [["Tl", "4c", 0.0152, 0.25, 0.2359], ["Nb", "4c", 0.3127, 0.25, 0.8523], ["Nb", "8d", 0.248, 0.542, 0.4875], ["V", "4c", 0.321, 0.25, 0.6627], ["Cl", "4c", 0.137, 0.25, 0.9101], ["Cl", "4c", 0.1706, 0.25, 0.5714], ["Cl", "4c", 0.3279, 0.25, 0.4149], ["Cl", "4c", 0.3435, 0.25, 0.0812], ["Cl", "4c", 0.4699, 0.25, 0.7552], ["Cl", "8d", 0.0834, 0.5004, 0.4175], ["Cl", "8d", 0.0993, 0.0056, 0.0799], ["Cl", "8d", 0.2432, 0.0066, 0.754]]}}, "notes_on_the_results": {"notes": ["DFT reaches this structure both by itself and after a learned potential has taken the relaxation's first steps. No distortion of lower symmetry was looked for, except any that an order of spins or orbitals brings, so the crystal may be unstable against one.", "Through its 9 Cl, Tl shares faces with 2 Nb and 2 V, and corners with 2 Tl and 6 Nb. Through its 6 Cl, Nb1 shares faces with 2 Tl and 1 V, and edges with 2 Nb. Through its 6 Cl, Nb2 shares edges with 3 Nb and 1 V, and corners with 3 Tl. Through its 6 Cl, V shares faces with 2 Tl and 1 Nb, and edges with 2 Nb.", "The strongest bonds, judged by their lengths, form layers, and the shortest contact between those is Cl–Cl at 3.60 Å.", "The relaxed crystal is itself among the listed phases, one from the Materials Project, and the Materials Project or the COD lists a sample in its space group.", "Occupations of the d shells' natural orbitals, out of 1 for each spin, with U = 1 eV on V: V, majority 0.99 × 2, 0.97, 0.17 × 2 and minority 0.14, 0.13, 0.04, 0.03 × 2.", "Whether the band gap is direct is left open, since the calculated cell, of 128 atoms, is nearly 4 copies of a smaller one, whose bands it folds together."]}, "run_times": {"relaxation_and_ground_state": ["Our DFT code, r²SCAN+U single point, 16 runs: from 10 s (64 atoms, 8 k-points, light settings) to 1.8 min (64 atoms, 32 k-points, spin-polarised) on 16 vCPUs, summing to 9.2 min.", "Our DFT code, r²SCAN+U relaxation, 7 runs (spin-polarised): from 36 s (64 atoms, 16 k-points, 2 steps) to 6.3 min (128 atoms, 3×3×3 k-mesh, 4 steps) on 16 vCPUs, summing to 16 min.", "Our DFT code, r²SCAN+U single point with band energies, 3 runs (128 atoms, spin-polarised): from 8.2 min (3×3×3 k-mesh, bands at 53 k-points) to 10 min (3×3×3 k-mesh, bands at 34 k-points) on 16 vCPUs, summing to 27 min.", "Our DFT code, r²SCAN+U+SOC single point with band energies (128 atoms, 8 k-points, bands at 12 k-points): 7.0 min on 32 vCPUs (AMD EPYC).", "Together these used 18 vCPU-hours."]}}